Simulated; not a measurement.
{"formula": "CuSbS2", "space_group": "Pnma", "property": "the optical frequencies, with the atoms that move in each", "method": {"name": "lattice dynamics at Γ, starting from the crystal as relaxed in AM05", "program": "VASP 6.6.1", "run_in": "AM05", "as_run": ["VASP calculated the vibrations at Γ from displacements in AM05, for the relaxed crystal."], "in_general": "The harmonic frequencies at the zone centre of the primitive cell are calculated in the ground state's own method and magnetic order, for a metal or an insulator. They leave out the longitudinal shift, anharmonicity and the rest of the zone, so they can't show that a crystal is stable. Against 15 or more crystals' measurements, r²SCAN's and HSE06's highest frequency was typically 2 or 3% off, more if soft. Our DFT code gives the force constants, or VASP the forces on displaced atoms, from which our own scripts take them. The scripts impose the crystal's symmetry and the acoustic sum rule, and find the modes."}, "notes": ["VASP calculated the vibrations at Γ from displacements in AM05, for the relaxed crystal."], "structure": {"cell": {"a": 6.025, "b": 3.774, "c": 14.163}, "sites": [["Cu", "4c", 0.2477, 0.25, 0.1713], ["Sb", "4c", 0.2765, 0.25, 0.9404], ["S", "4c", 0.1226, 0.25, 0.3225], ["S", "4c", 0.3753, 0.25, 0.5962]], "relaxed_in": "AM05", "starting_structure": "a measured one from the Crystallography Open Database"}, "values": {"lowest_optical_vibration_at_Γ_in_cm⁻¹": 32, "highest_vibration_at_Γ_without_the_longitudinal_shift_in_cm⁻¹": 338}, "notes_on_the_results": {"notes": ["Optical vibrations at Γ in cm⁻¹, each with the element that has the largest share of its kinetic energy: 32 (82% Sb), 36 (84% Sb), 41 (89% Sb), 46 (64% Sb), 53 (48% Cu), 60 (45% Cu), 63 (67% Sb), 66 (74% Cu), 67 (79% Cu), 70 (53% Sb), 73 (77% Cu), 82 (42% Sb), 90 (54% Cu), 103 (61% Sb), 108 (70% Sb), 129 (63% Cu), 132 (67% Cu), 134 (73% Cu), 145 (78% Cu), 150 (42% Cu), 151 (57% Cu), 171 (68% S), 176 (94% S), 177 (78% S), 186 (81% S), 200 (75% S), 206 (89% S), 208 (87% S), 227 (91% S), 246 (80% S), 255 (87% S), 255 (75% S), 259 (78% S), 263 (82% S), 264 (82% S), 277 (84% S), 283 (84% S), 306 (88% S), 309 (88% S), 313 (85% S), 316 (92% S), 317 (91% S), 323 (94% S), 330 (91% S), 338 (88% S). In a polar crystal these are the transverse frequencies.", "Each element's frequency in cm⁻¹, if one of its atoms moved in every primitive cell, all in step, with the other atoms held, as a root mean square over sites and directions: Cu 138, Sb 122 and S 246. That leaves out the forces between an atom and its own copies, the nearest 3.8 Å away, so an atom that moved alone could be far faster. The root mean square of all the frequencies at Γ, with the three acoustic ones as zero, is 197 cm⁻¹."]}, "run_times": {"this_calculation": ["VASP, AM05 forces in one displaced cell for Γ phonons, 32 runs (16 atoms): from 1.9 min (80 k-points) to 15 min (264 k-points) on 16 vCPUs, summing to 3.6 h."]}}